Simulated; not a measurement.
{"formula": "Ba4As2O", "space_group": "I4mm", "property": "large polarons", "method": {"name": "r²SCAN+rVV10, by Fröhlich's model and Feynman's solution of it, from the band masses, the Born charges and the vibrations at Γ, with the response to a field in r²SCAN", "program": "dft", "known_error": "In our tests on six simple semiconductors and halides, the electrons' coupling lay within 20% of the value that follows from measurements in five (listed by Devreese, arXiv:cond-mat/0004497) and was half of it in CuCl (whose measured phonon we took from memory), and holes, edges of d or f bands and compounds of Pb, Bi or Po weren't tested."}, "notes": ["Spin–orbit coupling is left out. Where an edge is made of the levels of As, other than s levels, it can change that carrier's mass severalfold, and the other values change with the mass.", "Masses are in electron masses, at the polar phonons' energy from each band edge, and α is the Fröhlich coupling. The model leaves out short-range forces, which can trap a carrier whatever its α.", "Here k is in the reciprocal vectors of the cell that is given."], "caution": "Some of these results are doubtful; see the notes after them.", "structure": {"cell": {"a": 5.103, "c": 17.462}, "sites": [["Ba", "2a", 0, 0, 0], ["Ba", "2a", 0, 0, 0.354], ["Ba", "4b", 0, 0.5, 0.1724], ["As", "2a", 0, 0, 0.5366], ["As", "2a", 0, 0, 0.8075], ["O", "2a", 0, 0, 0.1531]], "relaxed_in": "r²SCAN+rVV10", "starting_structure": "a guess, made by putting other elements into another crystal's structure, and relaxing or resizing it with learned potentials"}, "values": {"electron_frohlich_coupling": 1.44, "electron_polaron_binding_meV": 31, "electron_polaron_mass_m_e": 0.36, "hole_frohlich_coupling": 1.77, "hole_polaron_binding_meV": 38, "hole_polaron_mass_m_e": 0.61, "mean_longitudinal_polar_phonon_meV": 21}, "ground_state": {"method": "r²SCAN+rVV10", "program": "dft", "energy_above_hull_meV_per_atom": 0, "magnetic_order": "none"}, "notes_on_the_results": {"notes": ["ε∞ is 7.64 and ε₀ is 35.4, and 1/ε∞ − 1/ε₀, as a mean over directions, is 0.101. The longitudinal polar modes that screen most lie between 12 and 37 meV. One mean stands for them only roughly.", "Electrons, at the zone-boundary point k = (0, 0, 1): the conductivity mass is 0.27, and α uses ⟨√m⟩² = 0.29. Summed over the polar modes, α is 1.44, and with a mean phonon of 21 meV the length √(ħ/2mω) is 24.9 Å. The polaron is bound by 30.6 meV, and its mass is 0.36. With the band's anisotropy, the coupling is taken to add to the polaron's mass as α = 1.65 would in a round band. By direction and band, the masses run from about 0.20 to 0.80 or more, so one mass stands for them only roughly.", "Holes, at the zone-boundary point k = (0, 0, 1): the conductivity mass is 0.40, and α uses ⟨√m⟩² = 0.45, over 2 bands. Summed over the polar modes, α is 1.77, and with a mean phonon of 21 meV the length √(ħ/2mω) is 20.2 Å. The polaron is bound by 37.9 meV, and its mass is 0.61. With the band's anisotropy, the coupling is taken to add to the polaron's mass as α = 2.15 would in a round band. The bands' mixing, which is left out, would make the polaron heavier. By direction and band, the masses run from about 0.15 to 1.6 or more, so one mass stands for them only roughly.", "With so narrow a calculated gap, ε∞ and a light band's mass can be far off, and the polarons' values with them.", "The remaining notes are on the crystal's structure and ground state.", "At its size, the gap in r²SCAN+rVV10 is typically 20 to 40% too narrow, by our tests, and can be under half the real one."]}, "run_times": {"this_property": ["r²SCAN+rVV10 finite-difference Γ-point phonons with their ground state, 2 runs (7 atoms): 44 s (100 k-points) and 92 s (392 k-points) on 16 vCPUs (AMD EPYC).", "r²SCAN DFPT permittivity and Born charges with their ground state (7 atoms, 100 k-points, further k-points of its own for the field's response): 31 s on 16 vCPUs (AMD EPYC).", "r²SCAN+rVV10 single point with band energies (7 atoms, 100 k-points, bands at 49 k-points): 15 s on 4 vCPUs (AMD EPYC).", "Together these used 46 vCPU-minutes."]}}